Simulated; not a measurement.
{"material": "amorphous Ti₅₉Zr₂₄Pt₁₁W₆", "family": "amorphous metals", "design": {"base": "Ti", "second": "W", "second_percent": 6, "third": "Zr", "third_percent": 24, "fourth": "Pt", "fourth_percent": 11}, "nominal_atomic_percent": {"Pt": 11.0, "Ti": 59.0, "W": 6.0, "Zr": 24.0}, "method": "One cell of this glass, which learned potentials quenched from the melt and DFT then relaxed. One cell's values scatter about the glass's. So fast a quench leaves more disorder than a real glass has, and the composition may really crystallise or unmix. VASP then calculated the cells in r²SCAN at one k-point, without spin. A cell counts as relaxed if no force is over 0.15 eV/Å. For the moduli, our DFT code relaxed the atoms of this cell further, to a tolerance of 0.01 eV/Å, in r²SCAN at one k-point, at VASP's volume and with spin treated as in VASP. No atom moved by more than 0.09 Å. Our DFT code then relaxed the atoms again under each of six strains, at ±1%. A cell gives no moduli if an atom then moves by over 0.15 Å. One k-point is coarse for a metal, so a finer mesh could move the moduli either way. The moduli are Voigt's averages, an upper bound. Neighbours are counted within the mean of their solid-angle shells, and their means are over the atoms. The mean bond length averages each kind of bond's median. The formation energy is from the elements' crystals and molecules, whose runs had their own cutoff and k-meshes, with no correction.", "check_against_measurements": {"summary": "Against measurements on amorphous metals, this method's mean error, and its root-mean-square error in a change, were: density 3% high and 9% (31 cases); Young's modulus 9% low and 17% (58 cases, and 2 with no value). Over amorphous materials of all sorts, they were 1% high and 2% for 50 bond lengths, and 1% high and 13% for 53 coordination numbers. No formation energy or thermal conductivity was compared. Magnetisations were compared almost only for alloys rich in Fe, Co and Ni. The spins start parallel, so a dilute alloy can keep a moment here and really be no ferromagnet, as Co₄₅Y₅₅ did, with 0.12 T. Moduli for which DFT relaxed the atoms under strain, as here, weren't compared with measurements. In those that were, a learned potential proposed how the atoms shift, which relaxes them less fully, and so gives stiffer values. So this record's method is probably further below measured moduli, on average, than that comparison shows.", "properties": {"density": {"bar": "missed, with an error in a change of 9%, against a bar of 5.5% and 80% for predicting no change", "least_change_taken_as_resolved": "10%"}, "Young's modulus": {"bar": "unchecked", "least_change_taken_as_resolved": "22%"}}}, "atoms_in_the_cell": {"Pt": 11, "Ti": 59, "W": 6, "Zr": 24}, "density_g_per_cm3": 7.489, "youngs_modulus_gpa": 63.341, "mean_coordination": 12.48, "mean_bond_length_angstrom": 2.972, "formation_energy_ev_per_atom": -0.138, "bulk_modulus_gpa": 120.264, "shear_modulus_gpa": 22.426, "failures": [], "structure_from_the_learned_potential": {"cubic_cell_side_angstrom": 12.243, "positions_angstrom": {"Pt": [[7.206, 4.355, 1.192], [8.941, 7.047, 11.293], [9.68, 5.795, 6.557], [9.478, 1.41, 3.202], [8.124, 11.852, 1.706], [0.521, 9.101, 1.889], [7.671, 6.318, 3.07], [0.069, 2.37, 6.56], [11.298, 10.269, 12.138], [0.636, 5.547, 0.523], [4.588, 7.816, 0.29]], "Ti": [[11.431, 7.578, 11.654], [11.556, 4.493, 4.917], [7.83, 1.679, 7.368], [8.716, 2.044, 0.604], [11.726, 7.568, 6.421], [9.039, 8.768, 6.62], [11.982, 1.716, 3.679], [5.925, 5.62, 11.127], [1.478, 5.823, 10.064], [3.967, 3.168, 1.386], [3.202, 1.644, 7.604], [2.733, 8.999, 8.674], [11.437, 0.835, 0.944], [6.537, 3.745, 8.982], [3.09, 9.857, 1.702], [7.247, 7.476, 0.911], [11.594, 11.844, 5.506], [3.74, 5.854, 4.551], [5.758, 8.979, 8.072], [0.772, 10.362, 9.948], [2.243, 3.875, 6.097], [11.263, 10.257, 7.596], [11.233, 3.473, 1.649], [1.386, 11.453, 0.312], [8.779, 9.798, 0.325], [7.656, 4.292, 6.278], [10.356, 0.667, 8.264], [12.044, 6.597, 2.669], [9.584, 12.036, 11.031], [10.159, 8.216, 1.872], [1.837, 0.861, 5.367], [5.051, 5.69, 1.798], [0.996, 11.267, 3.35], [4.179, 7.12, 9.973], [0.648, 2.71, 9.125], [0.904, 0.06, 7.906], [4.077, 8.653, 6.098], [10.498, 11.115, 2.541], [6.545, 2.059, 2.215], [3.631, 11.143, 7.829], [5.192, 3.099, 6.442], [0.081, 5.079, 7.712], [6.399, 11.8, 3.59], [3.182, 5.338, 12.058], [10.644, 2.413, 11.074], [11.219, 9.211, 4.361], [2.606, 6.922, 2.093], [9.611, 5.506, 1.164], [11.324, 4.823, 10.756], [9.844, 6.799, 4.273], [8.86, 3.889, 3.43], [0.231, 7.927, 9.052], [5.97, 4.312, 3.987], [8.446, 4.39, 10.951], [1.364, 9.947, 6.296], [10.338, 6.563, 8.937], [6.861, 12.106, 11.645], [2.033, 8.578, 4.041], [9.884, 2.38, 5.719]], "W": [[1.201, 6.139, 4.84], [12.123, 0.394, 10.419], [7.18, 2.077, 4.8], [8.101, 1.698, 10.053], [6.562, 9.822, 5.677], [1.844, 1.263, 2.172]], "Zr": [[4.014, 10.419, 10.908], [4.118, 1.96, 3.991], [1.284, 2.894, 12.026], [5.062, 8.257, 3.369], [5.052, 5.732, 7.395], [6.867, 7.08, 5.557], [5.462, 0.786, 9.232], [5.574, 0.095, 6.274], [8.768, 11.723, 5.425], [1.778, 4.083, 2.974], [8.18, 9.237, 3.474], [3.7, 10.993, 4.336], [6.723, 8.998, 10.671], [2.708, 0.874, 10.382], [4.239, 0.382, 1.004], [3.516, 3.919, 9.471], [9.877, 9.279, 9.688], [1.926, 8.291, 11.683], [5.948, 10.073, 1.187], [5.799, 2.738, 11.557], [9.799, 3.649, 8.441], [7.803, 11.152, 8.493], [7.573, 6.598, 8.755], [2.337, 6.633, 7.291]]}}, "structure_relaxed_by_dft": {"cubic_cell_side_angstrom": 12.236, "positions_angstrom": {"Pt": [[7.254, 4.36, 1.176], [8.946, 7.061, 11.288], [9.76, 5.733, 6.477], [9.515, 1.418, 3.209], [8.048, 11.862, 1.693], [0.498, 9.13, 1.927], [7.693, 6.334, 3.055], [0.066, 2.321, 6.577], [11.3, 10.254, 12.088], [0.577, 5.525, 0.546], [4.555, 7.76, 0.289]], "Ti": [[11.403, 7.548, 11.656], [11.506, 4.471, 4.768], [7.845, 1.671, 7.361], [8.702, 1.997, 0.619], [11.866, 7.655, 6.299], [9.116, 8.714, 6.671], [12.011, 1.719, 3.705], [5.919, 5.662, 11.095], [1.342, 5.789, 10.11], [3.974, 3.126, 1.358], [3.228, 1.563, 7.565], [2.721, 8.959, 8.643], [11.422, 0.799, 0.922], [6.505, 3.779, 9.019], [3.088, 9.799, 1.695], [7.235, 7.398, 0.866], [11.587, 11.828, 5.523], [3.766, 5.821, 4.571], [5.769, 8.99, 8.082], [0.887, 10.37, 10.026], [2.258, 3.775, 6.028], [11.238, 10.314, 7.67], [11.205, 3.449, 1.662], [1.394, 11.466, 0.344], [8.726, 9.798, 0.298], [7.681, 4.31, 6.345], [10.381, 0.739, 8.276], [12.092, 6.705, 2.683], [9.55, 12.017, 11.013], [10.119, 8.217, 1.801], [1.809, 0.758, 5.386], [5.093, 5.632, 1.766], [0.964, 11.257, 3.342], [4.027, 7.072, 9.946], [0.615, 2.744, 9.166], [0.888, 0.099, 7.952], [4.068, 8.661, 6.096], [10.461, 11.118, 2.487], [6.557, 2.099, 2.247], [3.683, 11.115, 7.828], [5.14, 3.194, 6.509], [0.048, 4.938, 7.542], [6.385, 11.734, 3.605], [3.194, 5.282, 12.0], [10.661, 2.41, 11.097], [11.122, 9.279, 4.322], [2.622, 6.883, 2.109], [9.709, 5.539, 1.256], [11.189, 4.854, 10.74], [9.858, 6.859, 4.266], [8.802, 3.913, 3.477], [0.259, 7.995, 9.065], [5.952, 4.331, 4.001], [8.408, 4.459, 11.045], [1.414, 10.081, 6.344], [10.44, 6.624, 8.763], [6.819, 12.084, 11.595], [2.02, 8.564, 4.083], [9.893, 2.438, 5.745]], "W": [[1.241, 6.055, 4.808], [12.115, 0.396, 10.41], [7.174, 2.116, 4.801], [8.08, 1.676, 10.065], [6.578, 9.771, 5.702], [1.852, 1.216, 2.197]], "Zr": [[3.96, 10.399, 10.933], [4.113, 1.953, 4.038], [1.212, 2.898, 12.042], [5.053, 8.183, 3.392], [5.097, 5.932, 7.371], [6.938, 6.994, 5.528], [5.443, 0.799, 9.207], [5.623, 0.12, 6.235], [8.777, 11.773, 5.404], [1.825, 4.087, 2.863], [8.151, 9.253, 3.47], [3.744, 10.945, 4.31], [6.678, 8.971, 10.679], [2.733, 0.96, 10.479], [4.275, 0.38, 1.061], [3.462, 3.953, 9.316], [9.845, 9.286, 9.706], [1.876, 8.226, 11.751], [5.906, 10.015, 1.195], [5.762, 2.784, 11.533], [9.76, 3.659, 8.487], [7.797, 11.142, 8.442], [7.701, 6.594, 8.777], [2.305, 6.515, 7.279]]}}, "run_times": ["tight r²SCAN relaxation in our DFT code, 6 runs (100 atoms): 79 to 257 s each on 16 vCPUs (AMD EPYC).", "r²SCAN relaxations in our DFT code at a strain of each sign, 18 runs (100 atoms): 124 to 357 s each on 16 vCPUs (AMD EPYC, Intel Xeon)."]}